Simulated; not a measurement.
{"formula": "BaMg3TiN4", "space_group": "Cm", "property": "point defect", "of": {"defect": "Al on Mg's site", "site": ["Mg", "2a", 0.651, 0, 0.8303]}, "method": {"name": "HSE06 supercell at one k-point, with the atoms held where r²SCAN left them after a search in PBEsol, and corrected for its size", "program": "VASP 6.6.1, with our DFT code for the band gap and the permittivities, and pydefect 0.10.1 for the correction"}, "notes": ["Charges from +1 to −1 were calculated, in a supercell of 72 atoms whose images lie 11.0 Å apart. There, at one mean-value k-point, away from Γ, VASP relaxed twelve defect structures with PBEsol, and then, with r²SCAN, the best at each charge that the defect held. A relaxation stops, often at its first step in the second functional, once it is predicted to gain under 4 meV more in the first or 8 meV in the second, and that gain is counted. One that runs out of steps may have up to 50 meV left. The size correction (after Kumagai and Oba) uses a static permittivity of 14.8 to 17.2 by axis. Of three sites it is on the one that is lowest at a charge of +1, by 0.24 and 0.31 eV in PBEsol. Its other charges were started only there, and on another site its levels may differ.", "Only the nearest neighbours are listed, so longer bonds may be left out.", "The remaining notes are on the crystal's structure and ground state.", "The gap in r²SCAN is typically 20 to 30% too narrow, by our tests."], "caution": "Some of these results are doubtful; see the notes after them.", "values": {"host_band_gap_eV": 3.33, "stable_charges": [1, 0], "further_charges_may_be_stable": true, "transition_levels": [{"charges": "+1/0", "above_valence_band_eV": null, "below_conduction_band_eV": null}]}, "structure": {"cell": {"a": 11.807, "b": 3.516, "c": 8.434, "beta": 134.28}, "sites": [["Ba", "2a", 0, 0, 0], ["Mg", "2a", 0.1848, 0, 0.5553], ["Mg", "2a", 0.3748, 0, 0.1948], ["Mg", "2a", 0.651, 0, 0.8303], ["Ti", "2a", 0.8204, 0, 0.4572], ["N", "2a", 0.2541, 0, 0.8546], ["N", "2a", 0.4044, 0, 0.6183], ["N", "2a", 0.62, 0, 0.3696], ["N", "2a", 0.7781, 0, 0.1967]], "relaxed_in": "r²SCAN", "starting_structure": "a calculated one, made by putting other elements into a structure from the Materials Project or the Crystallography Open Database and relaxing it with the learned potential PET-OMat"}, "ground_state": {"method": "r²SCAN", "program": "our DFT code", "energy_above_hull_meV_per_atom": 0, "magnetic_order": "none"}, "notes_on_the_results": {"notes": ["VASP then ran HSE06 on two of the defect's structures and on the perfect cell, with the atoms held. Those are the states that were stable in r²SCAN or might become so, and the hybrid hasn't tested any other charge. The valence-band top is the perfect cell's highest level, moved by r²SCAN's step from its k-point to the true top, and the gap of 3.3 eV is HSE06's by our DFT code.", "As the Fermi level rises through the gap, the defect's charge goes from +1 to 0. (+1/0) isn't settled: at a charge of 0, the study in r²SCAN, with self-interaction taken out, traps its electron, and the hybrid binds it less than that study does, and by under 0.6 eV if at all, on a structure from that study. It isn't known whether the defect can turn negative.", "Counting from the valence-band top, the study from r²SCAN's energies, in the same gap, has (+1/0) at 3.02 eV. That study's energy at a charge of 0 isn't plain r²SCAN's, whose self-interaction tends to spread a carrier. The trapped electron's energy is taken from its orbital, as calculated in the same structure without that carrier.", "At a charge of +1, it has 4 N at 1.89 to 2.09 Å, where Mg had 4 N at 2.07 to 2.31 Å.", "With self-interaction taken out, the study in r²SCAN traps an electron 0.31 eV from the conduction-band bottom, at a charge of 0. Methods can differ by half an eV or more on such a carrier, even on one structure.", "At a charge of −1 the extra electrons spread widely from each of the search's usual starting structures that settled in PBEsol, whose conduction band lies too low. So four distorted starting structures were relaxed again at a k-point where that band lies 0.20 eV higher. None gave a settled structure with those electrons localised in the gap. A DX centre isn't ruled out.", "These further numbers aren't settled. A state at a charge of 0 isn't counted, since a carrier is bound less than in r²SCAN with its self-interaction taken out. If it is counted, then by HSE06's own states, at +1 and 0, (+1/0) lies 0.14 eV below the conduction-band bottom.", "No starting structure put a second electron into the first one's distortion, so a state with two may lie lower than any here, which would deepen its level or add one.", "HSE06 often makes so wide a gap too narrow, by a few tenths of an eV or, in the widest, by over 2 eV, so levels may lie further from one edge or both than is given, and one just inside the true gap may be missed."], "on_the_method": {"known_error": "Twenty donors' levels were 0.13 eV from measured ones on average, but the eight deeper than 0.1 eV were 0.3 off and the worst 1.2."}}, "run_times": {"this_property": ["Our DFT code, r²SCAN single point (9 atoms, 81 k-points): 16 s on 4 vCPUs (Intel Xeon).", "Our DFT code, HSE06 single point with band energies (9 atoms, 81 k-points, bands at 8 k-points): 83 s on 16 vCPUs (AMD EPYC).", "Our DFT code, r²SCAN single point with band energies (9 atoms, 192 k-points, bands at 4 k-points): 18 s on 4 vCPUs (Intel Xeon).", "Our DFT code, r²SCAN DFPT Γ-point phonons, permittivity and Born charges with their ground state (9 atoms, 144 k-points, further k-points of its own for the field's response): 22 s on 16 vCPUs (AMD EPYC).", "pydefect, finite-size charge corrections, 16 runs: 1 to 4 s each on 4 vCPUs (AMD EPYC), summing to 32 s.", "Its runs, timed or not, include those on the perfect crystal, and the semilocal search for the defect's structures."]}}